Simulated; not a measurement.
{"formula": "Tb2Mn3Si5", "space_group": "P4/mnc", "property": "magnetic moments under pressure", "method": {"name": "r²SCAN, from cells of slightly less and more volume with the shape and atoms relaxed, at 0 K", "program": "our DFT code", "known_error": "In our tests of r²SCAN on three strongly magnetic metals, the net moment's fall with pressure was within 12% of the measured one in two of them, but three times too small in YFe₂, and in 29 crystals whose d ln m/d ln V was 1 or more, another meta-GGA found no magnetic order in half, and typically differed by a factor of two in the rest; none of those tests used our PAW files with 4f in the core."}, "notes": ["The remaining notes are on the crystal's structure and ground state.", "Tb is calculated as trivalent, with its 4f electrons held in the core, so their moment and levels are left out. Its PAW file is pslibrary's, regenerated with an added f projector that was set by agreement with VASP.", "A non-collinear magnetic order, of which none was calculated, may be lower.", "r²SCAN can give a metal moments that are too large, or that the real one lacks, and can choose the wrong order."], "caution": "The crystal's structure or ground state is in some doubt; see the notes after the results.", "values": {"log_moment_slope_with_log_volume": 2.4, "hydrostatic_bulk_modulus_GPa": 104}, "structure": {"cell": {"a": 10.639, "c": 5.511}, "sites": [["Tb", "8h", 0.0743, 0.2402, 0], ["Mn", "4d", 0, 0.5, 0.25], ["Mn", "8h", 0.3611, 0.6178, 0], ["Si", "4e", 0, 0, 0.228], ["Si", "8g", 0.1751, 0.6751, 0.25], ["Si", "8h", 0.1821, 0.4802, 0]], "relaxed_in": "r²SCAN", "starting_structure": "a calculated one from the Materials Project"}, "ground_state": {"method": "r²SCAN", "program": "our DFT code", "energy_above_hull_meV_per_atom": 2, "magnetic_order_without_4f_moments": "ferrimagnetic", "kind_of_order_is_decided_in_this_method": false}, "notes_on_the_results": {"notes": ["With 2% less and more volume (steps of 0.02 in ln V), and the shape and atoms relaxed, in the same magnetic order, the pressure changes by +2.18 and −1.98 GPa, which is a bulk modulus of 104 GPa. Each 1% of volume changes a by 0.33% and c by 0.34%.", "The integral of the spin density's size, which is 0.86 μB per atom, changes by −4.91% when squeezed and by +4.71% when stretched, so d ln m/d ln V is 2.40. The net moment changes by −0.070 and +0.027 μB per formula unit.", "The remaining notes are on the crystal's structure and ground state.", "Learned potentials relaxed some other structures of this formula and put them higher, and DFT didn't calculate them, so one may still be lower.", "The magnetic order is undecided, since the lowest states are too close to rank with confidence.", "In its magnetic order, a distortion shifts atoms by up to 0.07 Å, which is averaged out in the structure that is given."]}, "run_times": {"this_property": ["Our DFT code, r²SCAN relaxation in a fixed cell, 5 runs (40 atoms, 160 k-points, spin-polarised): from 2.3 min (4 steps) to 4.1 min (5 steps) on 16 vCPUs (Intel Xeon), summing to 16 min."]}}